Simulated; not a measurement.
{"material": "amorphous SiO₂/largely crystalline HfO₂ with an oxide layer of 75% U and 25% Al", "family": "dipole layers between amorphous silica and largely crystalline hafnia", "design": {"dopant": "U", "codopant": "Al", "share": 25}, "added_cations_1e14_per_cm2": {"Al": 1.81, "U": 5.44}, "method": "Learned potentials made this structure. NEP89 quenched the two films, and PET-MAD relaxed them, and then, with every mass set to 25 u, melted the middle of the stack at 5000 K, held it at 3200 K for 4.5 ps, cooled it to 1400 K in 9 ps and then to 100 K, and relaxed it. r²SCAN at 500 eV (PAW, Γ point, dipole correction) then relaxed it for up to 12 steps, towards 0.12 eV/Å. Atoms tagged 0 stayed where the potentials put them, and those tagged 2 moved as one body. The undoped stacks' and crystalline oxides' values were calculated beforehand in the DFT code, with the same PAW files. A threshold shift is the vacuum step of a blank, which is the same stack with a layer of HfO₂, less this stack's.", "check_against_measurements": "This method missed its check: for six elements, differences between mean shifts were 0.32 V off, where 0.25 was allowed and predicting no change gives 0.44. That supports a large change's direction, and not its size. The other quantities are unchecked. Measured with Al alone, in other stacks: +40 mV for each 10¹⁴/cm² (Suarez-Segovia et al., IEEE Electron Device Letters), and +0.12 V for 0.56 nm of its oxide (Zheng et al., IEEE Transactions on Electron Devices, 2022). No measured shift was compared for U.", "limits": "There is no silicon channel, gate metal or fixed charge, and the layer was put at the interface by hand. The potentials have no explicit long-range electrostatics. PET-MAD's energies favour large dipoles more than r²SCAN's do, so it probably exaggerates differences between layers. The slab's free faces can set its gap. The melt's height is fixed by an assumed volume for each oxide, which the added thickness mostly repeats.", "note": "This is one small glass. Its step scatters from glass to glass by 0.6 to 1.2 V, depending on the layer, so only the mean of many is a prediction. A state's shares are as the DFT code divides it among the atoms, and another division would give other shares.", "zero_of_the_shifts": "The blank only adds HfO₂ to HfO₂, which should shift nothing, yet its vacuum step lies 0.26 ± 0.05 V from that of the stack with no layer, for an unknown cause. So the zero of these shifts is unsure by about that much, and those from the blank were mostly more negative than the measured ones. This layer's mean shift is negative from the blank and positive from the stack with no layer, so the calculation doesn't show which way it moves a threshold.", "threshold_shift_of_all_cells_V": {"mean": -0.113, "standard_error": 0.063, "cells": 118, "mean_from_the_stack_with_no_layer": 0.161}, "r2SCAN": {"vacuum_step_hafnia_less_silica_eV": -1.057, "slab_gap_eV": 1.648, "highest_filled_state_shares": {"Si": 0.0, "O": 0.95, "Hf": 0.05, "U": 0.0, "Al": 0.0}, "lowest_empty_state_shares": {"Si": 0.0, "O": 0.09, "Hf": 0.0, "U": 0.91, "Al": 0.0}, "threshold_shift_V": -0.451, "largest_force_left_eV_per_angstrom": 0.102, "dopants": {"Al": {"effective_coordination_number": 3.92, "oxygen_bond_angstrom": 1.754, "share_of_its_oxygens_on_Si": 0.43, "share_of_its_oxygens_on_Hf": 0.43}, "U": {"effective_coordination_number": 4.35, "oxygen_bond_angstrom": 1.999, "share_of_its_oxygens_on_Si": 0.28, "share_of_its_oxygens_on_Hf": 0.48}}, "Si_O_Si_bridges": 38, "oxygens_on_one_Si": 20, "O_O_bonds": 0}, "structure_from_the_learned_potentials": {"cell_angstrom": [10.5, 10.5, 30.0], "elements": "Si O O O O O O Si O Si O O Si O Si Si O O O O O O O Si O Si Si Si O Si O O Si O Si O O O Si Si O O O O O O Si Si O O O O O O Si Si O O O O O Si Si O O O O Si O Si O Si O Hf Hf O Hf Hf Hf O O Hf Hf O O Hf Hf O Hf O O O O O O O Hf O Hf Hf O O O Hf O O O O O O Hf O O Hf O O O Hf O O O Hf O O O Hf O Hf O O O O O O O Hf Hf O Hf Hf O O O O U O O O O U O U O O Al O U O Al U O O O U O O O O O O O O O", "tags": "00010101010100010110011010101001110000010110100111100011001011001011111012222121222122121121212221111221221122111111122222211221112121211221211111111111111111111111111111111", "positions_angstrom": [[4.192, 7.309, 6.165], [10.113, 2.678, 6.841], [5.676, 0.878, 5.043], [5.786, 4.225, 11.851], [7.445, 2.252, 6.549], [6.314, 3.807, 19.416], [2.158, 2.069, 6.32], [5.086, 8.146, 11.644], [2.629, 6.923, 5.938], [2.32, 3.733, 11.549], [1.363, 6.406, 8.266], [0.126, 0.375, 13.047], [7.486, 5.762, 8.5], [6.693, 7.176, 8.386], [5.198, 10.013, 5.862], [8.384, 0.307, 9.684], [8.448, 8.192, 6.299], [7.429, 5.288, 10.056], [9.74, 4.423, 19.229], [10.499, 6.681, 5.898], [5.989, 3.708, 5.175], [3.145, 2.612, 10.78], [10.258, 4.878, 9.891], [3.377, 1.341, 7.115], [0.574, 8.718, 11.615], [1.363, 6.176, 6.638], [0.413, 10.364, 11.553], [5.959, 2.256, 5.925], [4.442, 0.468, 10.552], [1.162, 3.162, 7.001], [6.44, 9.789, 6.883], [9.518, 4.05, 14.481], [1.232, 4.95, 9.242], [9.677, 0.184, 10.602], [8.837, 1.728, 7.146], [5.156, 6.067, 5.806], [8.263, 9.516, 8.702], [6.666, 4.734, 7.545], [5.213, 7.354, 9.003], [2.522, 7.938, 17.669], [4.788, 8.552, 5.259], [5.784, 1.644, 12.52], [4.952, 5.95, 9.833], [4.737, 2.256, 7.025], [7.06, 0.38, 10.598], [1.644, 3.34, 8.557], [6.424, 5.077, 5.951], [5.731, 0.402, 11.499], [2.32, 5.042, 19.178], [2.978, 4.022, 12.958], [0.555, 5.741, 12.927], [8.926, 6.031, 7.816], [8.643, 1.626, 8.753], [3.774, 10.405, 6.531], [6.585, 3.052, 12.682], [7.814, 5.845, 17.104], [4.245, 7.67, 7.763], [7.83, 5.786, 5.451], [5.256, 8.542, 10.071], [1.404, 4.589, 6.315], [8.604, 9.109, 16.53], [5.385, 2.582, 18.747], [8.938, 6.659, 6.306], [8.978, 0.225, 6.533], [0.74, 3.21, 11.777], [2.813, 1.052, 8.613], [2.24, 5.031, 10.534], [3.023, 1.124, 10.201], [9.073, 6.41, 16.199], [6.069, 5.548, 10.987], [9.95, 7.676, 19.951], [8.029, 9.513, 7.091], [7.954, 4.217, 17.129], [9.645, 1.614, 24.53], [4.398, 9.448, 23.429], [0.899, 8.009, 24.954], [6.146, 1.613, 24.531], [2.797, 4.429, 17.313], [9.645, 6.864, 24.529], [6.672, 9.775, 18.842], [2.647, 8.331, 23.137], [7.895, 9.451, 23.432], [2.647, 6.861, 24.526], [8.022, 4.298, 21.252], [0.893, 5.568, 24.896], [0.896, 4.197, 23.428], [9.527, 0.13, 20.693], [7.891, 5.57, 24.903], [0.505, 1.046, 17.787], [3.054, 9.122, 16.744], [7.897, 2.763, 24.956], [5.891, 10.223, 16.109], [6.147, 3.083, 23.141], [0.888, 9.941, 21.267], [7.898, 8.012, 24.957], [4.396, 8.009, 24.955], [7.895, 4.2, 23.431], [3.647, 0.997, 15.032], [9.604, 8.046, 17.972], [6.22, 0.011, 20.602], [7.631, 6.747, 21.037], [2.646, 3.081, 23.136], [4.394, 2.76, 24.955], [2.662, 0.236, 20.616], [7.892, 0.321, 24.905], [9.634, 0.362, 22.945], [0.252, 7.818, 14.443], [0.342, 0.16, 15.935], [0.899, 2.759, 24.954], [2.642, 0.357, 22.944], [1.17, 3.406, 19.837], [0.628, 4.472, 21.381], [4.389, 9.7, 21.244], [8.197, 2.959, 15.503], [8.223, 1.0, 15.172], [1.38, 2.933, 17.75], [9.02, 1.866, 17.396], [0.897, 9.447, 23.428], [9.645, 8.335, 23.141], [6.142, 0.36, 22.945], [0.893, 0.318, 24.898], [4.396, 4.198, 23.428], [2.643, 5.606, 22.944], [3.407, 6.576, 17.241], [0.938, 7.592, 17.382], [6.147, 6.861, 24.53], [6.14, 5.61, 22.943], [6.152, 5.28, 20.851], [10.234, 1.885, 19.701], [4.96, 1.454, 19.825], [4.397, 0.318, 24.9], [7.938, 9.582, 21.333], [6.147, 8.334, 23.141], [4.332, 4.629, 21.351], [9.634, 5.61, 22.944], [10.493, 5.801, 14.927], [8.33, 2.927, 19.007], [9.646, 3.085, 23.141], [2.646, 1.612, 24.528], [7.401, 0.132, 17.236], [4.396, 5.567, 24.899], [1.563, 4.74, 15.61], [9.699, 10.01, 18.718], [8.242, 6.553, 18.502], [3.063, 6.573, 20.733], [4.896, 6.778, 20.183], [3.548, 7.712, 11.808], [2.352, 2.145, 20.696], [4.168, 4.822, 15.633], [4.211, 9.782, 15.032], [8.414, 5.631, 12.454], [9.609, 4.382, 11.947], [5.494, 9.534, 12.432], [2.746, 8.109, 19.269], [2.934, 4.862, 14.417], [4.181, 3.222, 17.937], [9.385, 5.94, 20.719], [6.584, 1.993, 17.792], [4.783, 6.45, 16.057], [9.59, 9.869, 14.637], [8.073, 2.906, 12.017], [6.725, 3.366, 14.263], [2.75, 6.594, 14.182], [1.76, 7.669, 12.892], [1.343, 6.869, 21.169], [6.365, 6.28, 16.667], [4.822, 7.916, 15.033], [6.067, 6.879, 11.949], [1.962, 0.234, 18.761], [1.792, 0.386, 10.918], [2.545, 9.322, 13.717], [7.819, 1.428, 20.298], [8.388, 9.158, 13.519]]}, "structure_after_r2SCAN": {"cell_angstrom": [10.5, 10.5, 30.0], "elements": "Si O O O O O O Si O Si O O Si O Si Si O O O O O O O Si O Si Si Si O Si O O Si O Si O O O Si Si O O O O O O Si Si O O O O O O Si Si O O O O O Si Si O O O O Si O Si O Si O Hf Hf O Hf Hf Hf O O Hf Hf O O Hf Hf O Hf O O O O O O O Hf O Hf Hf O O O Hf O O O O O O Hf O O Hf O O O Hf O O O Hf O O O Hf O Hf O O O O O O O Hf Hf O Hf Hf O O O O U O O O O U O U O O Al O U O Al U O O O U O O O O O O O O O", "tags": "00010101010100010110011010101001110000010110100111100011001011001011111012222121222122121121212221111221221122111111122222211221112121211221211111111111111111111111111111111", "positions_angstrom": [[4.192, 7.309, 6.165], [10.113, 2.678, 6.841], [5.676, 0.878, 5.043], [5.949, 4.341, 11.97], [7.445, 2.252, 6.549], [6.765, 4.01, 19.47], [2.158, 2.069, 6.32], [5.206, 8.244, 11.612], [2.629, 6.923, 5.938], [2.462, 3.82, 11.528], [1.363, 6.406, 8.266], [0.224, 0.606, 12.97], [7.486, 5.762, 8.5], [6.693, 7.176, 8.386], [5.198, 10.013, 5.862], [8.509, 0.295, 9.678], [8.448, 8.192, 6.299], [7.475, 5.309, 10.059], [10.19, 4.644, 19.242], [10.499, 6.681, 5.898], [5.989, 3.708, 5.175], [3.261, 2.697, 10.733], [10.309, 4.902, 9.931], [3.377, 1.341, 7.115], [0.675, 8.838, 11.72], [1.363, 6.176, 6.638], [0.563, 10.476, 11.531], [5.959, 2.256, 5.925], [4.654, 0.636, 10.469], [1.162, 3.162, 7.001], [6.44, 9.789, 6.883], [9.705, 4.232, 14.594], [1.264, 4.953, 9.227], [9.903, 0.197, 10.455], [8.837, 1.728, 7.146], [5.156, 6.067, 5.806], [8.263, 9.516, 8.702], [6.666, 4.734, 7.545], [5.213, 7.354, 9.003], [2.854, 8.023, 17.615], [4.788, 8.552, 5.259], [5.958, 1.75, 12.531], [4.994, 5.981, 9.902], [4.737, 2.256, 7.025], [7.278, 0.386, 10.708], [1.644, 3.34, 8.557], [6.424, 5.077, 5.951], [5.889, 0.52, 11.492], [2.753, 5.243, 19.182], [3.165, 4.178, 12.9], [0.7, 5.844, 13.002], [8.926, 6.031, 7.816], [8.643, 1.626, 8.753], [3.774, 10.405, 6.531], [6.764, 3.15, 12.763], [8.113, 6.044, 17.166], [4.245, 7.67, 7.763], [7.83, 5.786, 5.451], [5.274, 8.592, 10.026], [1.404, 4.589, 6.315], [8.963, 9.325, 16.575], [5.83, 2.812, 18.778], [8.938, 6.659, 6.306], [8.978, 0.225, 6.533], [0.904, 3.288, 11.846], [2.813, 1.052, 8.613], [2.3, 5.083, 10.49], [3.168, 1.193, 10.178], [9.41, 6.603, 16.312], [6.168, 5.62, 11.023], [10.418, 7.802, 19.896], [8.029, 9.513, 7.091], [8.295, 4.424, 17.215], [10.129, 1.869, 24.566], [4.881, 9.702, 23.465], [1.382, 8.263, 24.99], [6.63, 1.867, 24.567], [3.185, 4.567, 17.311], [10.129, 7.118, 24.565], [7.078, 9.965, 18.888], [3.131, 8.586, 23.173], [8.379, 9.705, 23.468], [3.13, 7.115, 24.562], [8.49, 4.538, 21.279], [1.377, 5.822, 24.932], [1.38, 4.452, 23.464], [10.003, 0.341, 20.722], [8.375, 5.825, 24.939], [0.919, 1.186, 17.817], [3.352, 9.242, 16.705], [8.381, 3.017, 24.992], [6.136, 10.347, 16.141], [6.63, 3.338, 23.177], [1.368, 10.176, 21.302], [8.381, 8.266, 24.993], [4.879, 8.263, 24.991], [8.378, 4.455, 23.467], [3.946, 1.092, 15.018], [9.948, 8.2, 17.981], [6.681, 0.234, 20.648], [8.172, 6.99, 21.134], [3.13, 3.335, 23.172], [4.878, 3.014, 24.991], [3.136, 0.506, 20.662], [8.375, 0.576, 24.941], [10.118, 0.616, 22.982], [0.476, 7.934, 14.508], [0.722, 0.358, 15.93], [1.382, 3.014, 24.99], [3.126, 0.611, 22.98], [1.606, 3.604, 19.844], [1.118, 4.723, 21.392], [4.845, 9.936, 21.274], [8.404, 3.115, 15.622], [8.508, 1.162, 15.262], [1.825, 3.085, 17.789], [9.452, 2.078, 17.429], [1.38, 9.702, 23.464], [10.129, 8.59, 23.177], [6.625, 0.614, 22.981], [1.377, 0.572, 24.934], [4.88, 4.452, 23.464], [3.127, 5.861, 22.98], [3.752, 6.698, 17.154], [1.268, 7.689, 17.342], [6.63, 7.115, 24.566], [6.624, 5.864, 22.979], [6.62, 5.55, 20.864], [10.671, 2.09, 19.729], [5.408, 1.678, 19.85], [4.88, 0.572, 24.936], [8.412, 9.811, 21.361], [6.631, 8.588, 23.178], [4.813, 4.888, 21.366], [10.118, 5.865, 22.98], [10.788, 5.902, 15.035], [8.791, 3.128, 19.036], [10.13, 3.339, 23.177], [3.13, 1.866, 24.564], [7.664, 0.288, 17.222], [4.88, 5.821, 24.935], [1.866, 4.811, 15.627], [10.19, 10.163, 18.76], [8.472, 6.785, 18.565], [3.491, 6.76, 20.761], [5.346, 7.022, 20.215], [3.682, 7.795, 11.85], [2.812, 2.408, 20.736], [4.487, 4.944, 15.54], [4.484, 9.884, 15.0], [8.566, 5.718, 12.448], [9.793, 4.489, 12.007], [5.587, 9.645, 12.393], [3.123, 8.163, 19.212], [3.19, 4.96, 14.395], [4.642, 3.471, 17.956], [9.882, 6.128, 20.788], [6.983, 2.205, 17.762], [5.11, 6.566, 15.967], [9.924, 10.075, 14.681], [8.26, 3.026, 12.107], [6.928, 3.428, 14.347], [2.908, 6.693, 14.215], [1.918, 7.799, 12.942], [1.794, 7.128, 21.238], [6.689, 6.427, 16.599], [5.098, 8.024, 14.943], [6.211, 6.997, 11.917], [2.421, 0.456, 18.806], [2.01, 0.42, 10.981], [2.677, 9.452, 13.747], [8.265, 1.637, 20.319], [8.67, 9.344, 13.646]]}, "run_times": ["melt and quench of 2 cells with the learned potential PET-MAD, 64 runs (173 atoms): 2,999 to 6,741 s each on 4 vCPUs (AMD EPYC, Intel Xeon).", "r²SCAN relaxation, 126 runs (173 atoms): 633 to 6,068 s each on 16 vCPUs (AMD EPYC, Intel Xeon).", "HSE06 single point, 4 runs (173 atoms): 687 to 966 s each on 16 vCPUs (AMD EPYC, Intel Xeon)."]}